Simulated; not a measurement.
{"formula": "Hf2Pt3Au3", "space_group": "R32", "property": "optical response and colour of a metal", "method": {"name": "r²SCAN", "program": "dft", "known_error": "In our tests on 21 metals, its reflectance near 633 nm missed the measured one by 4 percentage points in the median, but by 19 to 28 in copper, TiN and AuAl₂, and in an earlier test by 38 in VN."}, "notes": ["The spectrum is that of independent particles, without local fields or spin–orbit coupling. The free electrons' damping isn't calculated, but taken as 0.1 eV. The transitions between bands are smeared by 0.1 eV, and their lifetimes, which would smooth peaks and dips, are left out.", "A reflectance is a flat surface's at normal incidence, and the colour is that of its mirror reflection in daylight. They and ε are means over polarisations. The film is free-standing and has that mean ε, and the sunlight is AM1.5G. The sphere is far smaller than the wavelength, and a value for a range is a mean over photon energy.", "r²SCAN puts the filled d bands of Au too high, so any transitions from them begin too low, in a true metal by some tenths of an eV.", "The lowest plasmon is taken as the first energy at which ε₁ rises through zero with an ε₂ under 2, or under 5 if that zero is sharp. The strongest peak of energy loss can lie far higher. Over 8 eV ε₁ often grazes zero, so the plasmon can be many eV wide, and another zero could have counted. Its energy hasn't been tested against measurement."], "structure": {"cell": {"a": 7.65, "c": 8.261}, "sites": [["Hf", "6c", 0, 0, 0.2198], ["Pt", "9d", 0.2923, 0, 0], ["Au", "9e", 0.7474, 0, 0.5]], "relaxed_in": "r²SCAN", "starting_structure": "a calculated one from the Alexandria database"}, "values": {"unscreened_plasma_energy_of_free_electrons_eV": 3.63, "least_unscreened_plasma_energy_over_polarisations_eV": 3.08, "polarisation_of_plasmon_and_onset": "across c", "lowest_plasmon_eV": 11.82, "interband_onset_eV": null, "reflectance_percent": {"450 nm": 50, "550 nm": 50, "633 nm": 51, "650 nm": 51}, "permittivity_at_633_nm": {"ε1": 8.8, "ε2": 22}, "interband_ε2": {"0.5 eV": 41, "0.75 eV": 33, "1 eV": 23, "1.25 eV": 21, "1.5 eV": 17, "2 eV": 22, "3 eV": 17, "5 eV": 12}, "colour_CIELAB": {"L*": 76, "a*": 1, "b*": 0, "C*": 1}, "sunlight_absorbed_by_an_opaque_piece_percent": 48, "daylight_through_a_10_nm_film_percent": 21, "width_of_hyperbolic_range_eV": 0.0, "absorption_of_a_small_sphere_in_water_um2_per_um3": {"400 to 700 nm": 11, "700 to 1350 nm": 5.2}, "mean_interband_ε2_from_800_to_2500_nm": 26}, "ground_state": {"method": "r²SCAN", "program": "dft", "energy_above_hull_meV_per_atom": 79, "magnetic_order": "none"}, "notes_on_the_results": {"notes": ["The free electrons' plasma energy is 3.63 eV (3.9 across c and 3.1 along c). The plasmon is given for light polarised across c, where the crystal conducts best. That polarisation's ε₁ first rises through zero at 0.95 eV, but with an ε₂ of 26 that is too damped to count as a plasmon. The lowest zero that is sharp, or has little loss, is the plasmon at 11.82 eV.", "Up to 8 eV, the mean ε₂ of the transitions between bands has a local peak of 23 at 1.9 eV. For light polarised across c, the ε₂ of the transitions between bands is already over 1 at 0.3 eV, the lowest energy that is looked at, so no onset is given. A clear window, in which it stays under 1 just above the plasmon, is looked for only where the plasmon lies under 5 eV.", "At 633 nm, depending on the polarisation, it reflects 50% across c and 53% along c, a contrast of 2 points by the unrounded values.", "Between 0.5 and 5 eV, a small sphere of it in water absorbs with its most prominent peak at 1.45 eV, where its cross-section for each volume is 6.2 μm² per μm³ and ε is 6.8 + 17i for the polarisation that absorbs most. By 5 eV that cross-section has risen further, to 42. The sphere's plasmon needs ε₁ near −3.5 and a small ε₂.", "From 3.63 eV to 4.77 eV, ε₁ is negative for one polarisation and positive for another, and that is the widest of several such stretches. But to count as hyperbolic it has to be larger in size than ε₂ in both, and no such range is 0.05 eV wide. Within that stretch it comes nearest at 4.47 eV, where ε is 2.3 + 13i across c and −1.8 + 9.8i along c."]}, "run_times": {"this_property": ["r²SCAN single point with independent-particle optics (8 atoms, 432 k-points, 149 bands, k·p interpolation between the k-points): 3.3 min on 4 vCPUs (Intel Xeon)."]}}